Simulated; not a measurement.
{"formula": "Zr3Ir2PtZn3", "space_group": "P-62m", "property": "optical response and colour of a metal", "method": {"name": "r²SCAN", "program": "dft", "known_error": "In our tests on 21 metals, its reflectance near 633 nm missed the measured one by 4 percentage points in the median, but by 19 to 28 in copper, TiN and AuAl₂, and in an earlier test by 38 in VN."}, "notes": ["The spectrum is that of independent particles, without local fields or spin–orbit coupling. The free electrons' damping isn't calculated, but taken as 0.1 eV. The transitions between bands are smeared by 0.1 eV, and their lifetimes, which would smooth peaks and dips, are left out.", "A reflectance is a flat surface's at normal incidence, and the colour is that of its mirror reflection in daylight. They and ε are means over polarisations. The film is free-standing and has that mean ε, and the sunlight is AM1.5G. The sphere is far smaller than the wavelength, and a value for a range is a mean over photon energy. The dip is the lowest clear local minimum from 390 to 750 nm, and its place is only rough.", "The lowest plasmon is taken as the first energy at which ε₁ rises through zero with an ε₂ under 2, or under 5 if that zero is sharp. The strongest peak of energy loss can lie far higher. Over 8 eV ε₁ often grazes zero, so the plasmon can be many eV wide, and another zero could have counted. Its energy hasn't been tested against measurement."], "values": {"unscreened_plasma_energy_of_free_electrons_eV": 3.82, "least_unscreened_plasma_energy_over_polarisations_eV": 3.09, "polarisation_of_plasmon_and_onset": "along c", "lowest_plasmon_eV": 13.6, "interband_onset_eV": null, "reflectance_percent": {"450 nm": 51, "550 nm": 54, "633 nm": 46, "650 nm": 47}, "permittivity_at_633_nm": {"ε1": 4.9, "ε2": 16}, "dip_in_reflectance": {"wavelength_nm": 630, "reflectance_percent": 46}, "interband_ε2": {"0.5 eV": 105, "0.75 eV": 52, "1 eV": 39, "1.25 eV": 24, "1.5 eV": 17, "2 eV": 17, "3 eV": 16, "5 eV": 10}, "colour_CIELAB": {"L*": 77, "a*": -6, "b*": 1, "C*": 6}, "sunlight_absorbed_by_an_opaque_piece_percent": 41, "daylight_through_a_10_nm_film_percent": 21, "width_of_hyperbolic_range_eV": 0.0, "absorption_of_a_small_sphere_in_water_um2_per_um3": {"400 to 700 nm": 14, "700 to 1350 nm": 5.7}, "mean_interband_ε2_from_800_to_2500_nm": 41}, "structure": {"cell": {"a": 7.172, "c": 3.456}, "sites": [["Zr", "3f", 0.4033, 0, 0], ["Ir", "2d", "1/3", "2/3", 0.5], ["Pt", "1a", 0, 0, 0], ["Zn", "3g", 0.7338, 0, 0.5]], "relaxed_in": "r²SCAN", "starting_structure": "a calculated one from the Open Quantum Materials Database"}, "ground_state": {"method": "r²SCAN", "program": "dft", "energy_above_hull_meV_per_atom": 48, "magnetic_order": "none"}, "notes_on_the_results": {"notes": ["The free electrons' plasma energy is 3.82 eV (3.1 across c and 5.0 along c). The plasmon is given for light polarised along c, where the crystal conducts best. That polarisation's ε₁ first rises through zero at 1.91 eV, but with an ε₂ of 13 that is too damped to count as a plasmon. The lowest zero that is sharp, or has little loss, is the plasmon at 13.60 eV.", "Up to 8 eV, the mean ε₂ of the transitions between bands has a local peak of 23 at 2.3 eV. For light polarised along c, the ε₂ of the transitions between bands is already over 1 at 0.3 eV, the lowest energy that is looked at, so no onset is given. A clear window, in which it stays under 1 just above the plasmon, is looked for only where the plasmon lies under 5 eV.", "At 633 nm, depending on the polarisation, it reflects 47% across c and 45% along c, a contrast of 2 points.", "Between 0.5 and 5 eV, a small sphere of it in water absorbs with its most prominent peak at 1.84 eV, where its cross-section for each volume is 12 μm² per μm³ and ε is −2.8 + 12i for the polarisation that absorbs most. By 5 eV that cross-section has risen further, to 50. The sphere's plasmon needs ε₁ near −3.5 and a small ε₂.", "From 2.73 eV to 3.33 eV, ε₁ is negative for one polarisation and positive for another, and that is the widest of several such stretches. But to count as hyperbolic it has to be larger in size than ε₂ in both, and no such range is 0.05 eV wide. Within that stretch it comes nearest at 2.80 eV, where ε is −1.3 + 18i across c and 1.3 + 13i along c."]}, "run_times": {"this_property": ["r²SCAN single point with independent-particle optics (9 atoms, 468 k-points, 140 bands, k·p interpolation between the k-points): 61 s on 4 vCPUs (AMD EPYC)."]}}